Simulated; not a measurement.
{"formula": "GdRh3B", "space_group": "Pm-3m", "property": "Bader charges", "method": {"name": "r²SCAN, with Bader's analysis of the density", "program": "our DFT code", "known_error": "In our tests on over 100 crystals, our DFT code's and VASP's mean charges of an element differed by 0.01 e in the median, and by about 0.3 e at most, in perchlorates, where our DFT code's match a calculation with all the electrons."}, "notes": ["A Bader charge is not an oxidation state: in a salt it's usually smaller, and in an alloy it also counts how the atoms share the space.", "Our own script averages the atoms' charges, and gives any maximum of the density on a bond between two like atoms of a non-metal or metalloid to those atoms.", "Electrons between the atoms, as in an electride, count as an atom's unless the density has a maximum there.", "The remaining notes are on the crystal's structure and ground state.", "r²SCAN can choose the wrong magnetic order in a metal."], "values": {"mean_charges_e": {"Gd": 1.6, "Rh": -0.51, "B": -0.08}, "mean_basin_volumes_Å3": {"Gd": 15.1, "Rh": 17.3, "B": 6.7}}, "structure": {"cell": {"a": 4.193}, "sites": [["Gd", "1a", 0, 0, 0], ["Rh", "3c", 0, 0.5, 0.5], ["B", "1b", 0.5, 0.5, 0.5]], "relaxed_in": "r²SCAN", "starting_structure": "a measured one from the Crystallography Open Database"}, "ground_state": {"method": "r²SCAN", "program": "our DFT code", "energy_above_hull_meV_per_atom": 0, "magnetic_order": "ferromagnetic"}, "run_times": {"this_property": ["Our DFT code, r²SCAN single point with Bader charges (5 atoms, 1,458 k-points, spin-polarised): 28 s on 4 vCPUs (AMD EPYC)."]}}